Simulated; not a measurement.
{"formula": "PbHgNpBr6", "space_group": "P-31c", "property": "magnetic ground state among collinear orders", "method": {"name": "r²SCAN+rVV10", "program": "dft", "known_error": "On compounds of Ce, Yb and the actinides in our tests, it told rightly whether a magnet has a net moment or is an antiferromagnet in 29 of 41, and gave moments to 30 of 43 that have no magnetic order."}, "notes": ["The moments are spins alone, and a site's is that within a sphere whose radius is about 0.4 of its atom's shortest bond.", "The values with spin–orbit coupling rest on a further run, with no atom moved and the spins started along c. All the others leave it out. A small change in an actinide's spin doesn't show that the coupling matters little.", "A partly filled 5f shell has several states in r²SCAN, and a calculation can end in one that is up to 0.1 eV per atom above the lowest, with another gap and another ranking of the magnetic orders.", "The moments on neptunium are the spins alone, without the orbital moment, which opposes the spin and is usually as large or larger. The real moments on neptunium, and their order, may be quite different, or they may vanish.", "r²SCAN puts the filled 5f levels of neptunium too high and the empty ones too low, so the real gap may be much wider than r²SCAN's, as it was by 1.5 to 2 eV in our tests of three dioxides."], "caution": "Some of these results are doubtful; see the notes after them.", "structure": {"cell": {"a": 7.612, "c": 14.004}, "sites": [["Pb", "2c", "1/3", "2/3", 0.25], ["Hg", "2b", 0, 0, 0], ["Np", "2d", "2/3", "1/3", 0.25], ["Br", "12i", 0.0243, 0.3849, 0.6339]], "relaxed_in": "r²SCAN+rVV10", "starting_structure": "a calculated one from the Alexandria database"}, "values": {"magnetic_order": "antiferromagnetic", "kind_of_order_is_decided_in_this_method": false, "net_moment_μB_per_formula_unit": 0.0, "site_moments_μB": {"Np": [3.05, -3.05]}, "with_spin_orbit": {"sizes_of_spin_moments_μB": {"Np": 2.88}}, "without_it_on_the_same_k_points": {"sizes_of_spin_moments_μB": {"Np": 3.05}}, "list_of_orders": [{"order": "spins opposed in 2/3 of the Np–Np pairs at 7.61 Å and 1/3 at 8.27 Å", "energy_meV_per_magnetic_atom": -0.4}, {"order": "the ground state's order (spins opposed in none of the Np–Np pairs at 7.61 Å and all at 8.27 Å)", "energy_meV_per_magnetic_atom": -0.2}, {"order": "parallel spins", "energy_meV_per_magnetic_atom": 0}, {"order": "spins opposed in none of the Np–Np pairs at 7.61 Å and half at 8.27 Å", "energy_meV_per_magnetic_atom": 0.0}]}, "ground_state": {"method": "r²SCAN+rVV10", "program": "dft", "energy_above_hull_meV_per_atom": 154}, "notes_on_the_results": {"notes": ["By their coarse meshes of k-points, the list's energies can be several meV off.", "The crystal's relaxation moved far from the starting structure.", "The crystal's strongest bonds, judged by their lengths, formed layers before its relaxation, and now form a three-dimensional network.", "The magnetic order is undecided, since the lowest states are too close to rank with confidence. One of them has a net moment of 3.0 μB per formula unit, and the values are for another. Spins are parallel out to 7.61 Å, and opposed in all of the Np–Np pairs at 8.27 Å and in all at 11.24 Å. The spins form alternating (001) layers, 7.0 Å apart. With its spins parallel, the net moment is 3.00 μB per formula unit, which counts the spin outside the spheres too. The spins lie 7.6 Å or more apart and hardly couple, so they would be paramagnetic at all but the lowest temperatures.", "This is the lowest state found from 11 collinear starts. The list's distances and energies, per Np, are from rougher runs with fewer k-points, on the structure relaxed from parallel spins. With the full k-points, and relaxed only where that promised a gain, this state lies 0.2 meV per Np below parallel spins. Relaxing this order promised next to no gain, so its structure is the one to which the parallel start relaxed. The order that is lowest in the list has no final run to set against this one, so the pattern of the opposed spins is in doubt. The gap depends on the order: in r²SCAN+rVV10 and on the same k-points, another state, with a net moment of 3.0 μB per formula unit, has a gap that is 0.06 eV narrower. In the rougher runs, an opposed order at −0.4 meV per Np has a gap in r²SCAN+rVV10 that is 0.15 eV wider than parallel spins'. The list leaves out further states, from 0.0 up."]}}